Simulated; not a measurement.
{"formula": "Mg3FeSi2O8", "space_group": "Pmc2_1", "property": "magnetic ground state among collinear orders", "method": {"name": "r²SCAN+U (U = 2.5 eV on Fe)", "program": "dft", "known_error": "On oxides and halides with a U in our tests, it told rightly whether a magnet has a net moment or is an antiferromagnet in 158 of 184, missed measured ordered moments by 0.3 μB on average, and gave an order to 10 of 11 that really have none. Its competing phases and elements may have used one too. Put on one zero, their energies agreed within 0.13 meV per atom in nine of ten, but about one magnetic run in fifty ended in another state."}, "notes": ["The moments are spins alone, and a site's is that within a sphere whose radius is about 0.4 of its atom's shortest bond.", "In our tests on oxides, the gap in r²SCAN with a U missed measured ones by 0.5 eV on average, and was about as often too wide as too narrow."], "caution": "Some of these results are doubtful; see the notes after them.", "values": {"magnetic_order": "antiferromagnetic", "kind_of_order_is_decided_in_this_method": true, "net_moment_μB_per_formula_unit": 0.0, "site_moments_μB": {"Fe": [3.46, -3.46]}, "list_of_orders": [{"order": "the ground state's order (spins opposed in all of the Fe–Fe pairs at 4.76 Å, all at 5.58 Å and all at 6.03 Å)", "energy_meV_per_magnetic_atom": -1.3}, {"order": "spins opposed in all of the Fe–Fe pairs at 4.76 Å, half at 5.58 Å and all at 6.03 Å", "energy_meV_per_magnetic_atom": -1.2}, {"order": "spins opposed in none of the Fe–Fe pairs at 4.76 Å, all at 5.58 Å and all at 6.03 Å", "energy_meV_per_magnetic_atom": -1.2}, {"order": "spins opposed in all of the Fe–Fe pairs at 4.76 Å, none at 5.58 Å and all at 6.03 Å", "energy_meV_per_magnetic_atom": -1.1}, {"order": "parallel spins", "energy_meV_per_magnetic_atom": 0}]}, "structure": {"cell": {"a": 6.029, "b": 4.757, "c": 10.269}, "sites": [["Mg", "2a", 0, 0.2418, 0], ["Mg", "4c", 0.2502, 0.2518, 0.2773], ["Fe", "2b", 0.5, 0.2691, 0.5557], ["Si", "2a", 0, 0.3212, 0.6846], ["Si", "2b", 0.5, 0.1717, 0.8714], ["O", "2a", 0, 0.018, 0.1858], ["O", "2a", 0, 0.4712, 0.8301], ["O", "2b", 0.5, 0.0195, 0.7263], ["O", "2b", 0.5, 0.4892, 0.3633], ["O", "4c", 0.2129, 0.4726, 0.6142], ["O", "4c", 0.2803, 0.0289, 0.9387]], "relaxed_in": "r²SCAN+U (U = 2.5 eV on Fe)", "starting_structure": "a calculated one from the Materials Project"}, "ground_state": {"method": "r²SCAN+U", "program": "dft", "energy_above_hull_meV_per_atom": 1}, "notes_on_the_results": {"notes": ["By their coarse meshes of k-points, the list's energies can be several meV off.", "Spins are opposed in all of the Fe–Fe pairs at 4.76 Å and in all at 5.58 Å. The spins form (110) layers 1.7 to 2.0 Å apart, two up and two down.", "This is the lowest state found from 13 collinear starts. The list's distances and energies, per Fe, are from rougher runs with fewer k-points, on the structure relaxed from parallel spins. With the full k-points, and relaxed only where that promised a gain, this state lies 1.3 meV per Fe below parallel spins. Relaxing this order promised next to no gain, so its structure is the one to which the parallel start relaxed. The list leaves out further states, from −1.1 up.", "The electrons with a U may settle in several states, and this is the lowest that a search found in this cell."]}}